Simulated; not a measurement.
{"formula": "Y3AuN", "space_group": "Pm-3m", "property": "plasma frequency and Fermi velocity", "method": {"name": "r²SCAN", "program": "The DFT code and BoltzTraP2 26.3.1", "known_error": "In our tests on 28 metals, its plasma frequencies missed the measured ones by 13% in the median and were mostly too high, most of all in the magnets Fe and FeSn, at 1.7 and 2.6 times the measured."}, "notes": ["BoltzTraP2 interpolated the bands from 182 irreducible k-points. The sums over the Fermi surface are at 300 K, without spin–orbit coupling. The plasma frequency is Drude's, unscreened. All electrons are taken to have one mean free path λ, which isn't calculated. Correlations that make electrons heavier are left out.", "These are the figures of the magnetic order that is given, and can change much with that order."], "caution": "The crystal's structure or ground state is in some doubt; see the notes after the results.", "structure": {"cell": {"a": 4.743}, "sites": [["Y", "3c", 0, 0.5, 0.5], ["Au", "1a", 0, 0, 0], ["N", "1b", 0.5, 0.5, 0.5]], "relaxed_in": "r²SCAN", "starting_structure": "a calculated one from the Alexandria database"}, "values": {"plasma_frequency_eV": 2.63, "rms_fermi_velocity_1e5_m_per_s": 2.55, "resistivity_times_mean_free_path_1e-16_ohm_m2": 20.6, "spin_polarisation_of_current_percent": -39}, "ground_state": {"method": "r²SCAN", "program": "dft", "energy_above_hull_meV_per_atom": 105, "magnetic_order": "ferromagnetic", "kind_of_order_is_decided_in_this_method": false}, "notes_on_the_results": {"notes": ["The mean plasma frequency is 1.45 eV for the majority spin and 2.19 eV for the minority spin, which add in squares. In these sums the two spins have 0.22 and 0.65 states per eV and atom, with root-mean-square velocities of 2.82 and 2.45 × 10⁵ m/s. With one relaxation time, the current's spin polarisation is 39%, in favour of the minority spin.", "The remaining notes are on the crystal's structure and ground state.", "The magnetic order is undecided, since the lowest states are too close to rank with confidence. DFT often gives a metal weak moments that the real one lacks, so this one's may not be real."]}, "run_times": {"this_property": ["r²SCAN single point with band energies, 2 runs (5 atoms, 864 k-points, spin-polarised): 22 s (bands at 40 k-points) and 25 s (bands at 85 k-points) on 4 vCPUs (Intel Xeon).", "r²SCAN single point with band energies, 3 runs (5 atoms, 864 k-points, spin-polarised): from 9 s (bands at 182 k-points) to 13 s (bands at 320 k-points) on 16 vCPUs (Intel Xeon), summing to 32 s.", "BoltzTraP2, band interpolation and Boltzmann transport, 3 runs (5 atoms, 10 bands): from 6 s (40 irreducible k-points) to 6 s (182 irreducible k-points) on 4 vCPUs (AMD EPYC), summing to 18 s.", "Together these used 13 vCPU-minutes."]}}